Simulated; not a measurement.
{"formula": "Ti3CrIn2C2", "space_group": "P3m1", "property": "relaxed structure and formation energy", "method": {"name": "r²SCAN", "program": "dft", "known_error": "On magnetic metals in our tests, it missed measured formation enthalpies by 0.08 eV per atom and volumes by 2% on average. Its competing phases and elements may have used any of our builds. Put on one zero, their energies agreed within 0.13 meV per atom in nine of ten, but about one magnetic run in fifty ended in another state."}, "notes": ["A learned potential took the relaxation's first steps, and DFT finished it. No distortion of lower symmetry was looked for, except any that an order of spins or orbitals brings, so the crystal may be unstable against one.", "The hull is built from a list of measured and predicted phases of these elements, in the same method. Most of those were relaxed by a learned potential and then loosely by DFT, which in a few left the potential's cell as it was.", "In our tests the cohesive energies of 22 transition metals missed by 0.4 eV per atom on average, and a compound carries its elements' errors in proportion.", "The states at the Fermi level are averaged over about 0.1 eV.", "A label such as Ti1 counts that element's sites, in the structure's order.", "Our list of phases has no other structure of this formula, so none was compared.", "r²SCAN puts the magnetic metals Cr, Fe and Co too low in energy beside many of their compounds, so one that has been made can seem unstable, most of all where that element is among its competing phases. In our tests, the formation energies of CoSb, Co₂P, Zr₂Co, HfCo₂, FeGe, FeSi and Cr₃Si lay about 0.1 to 0.2 eV per atom above measured ones, but those of Pt's alloys with Cr or Fe (CrPt₃, FePt, FePt₃ and Fe₃Pt) lay about as far below.", "r²SCAN can give a metal moments that are too large, or that the real one lacks, and can choose the wrong order."], "caution": "Some of these results are doubtful; see the notes after them.", "values": {"formation_energy_eV_per_atom": -0.595, "energy_above_hull_meV_per_atom": 70, "cohesive_energy_eV_per_atom": 5.29, "band_gap_eV": 0.0, "states_at_fermi_level_per_eV_per_atom": 0.29, "unenhanced_sommerfeld_coefficient_mJ_per_K2_per_mol_of_atoms": 0.68, "density_g_per_cm3": 6.37, "volume_Å3_per_atom": 14.63, "magnetic_order": "ferromagnetic", "kind_of_order_is_decided_in_this_method": false, "net_moment_μB_per_formula_unit": 1.93, "dimensions_of_bonding": 3, "is_polar": true, "nearest_neighbours_Å": {"Cr–C": 2.03, "Ti–C": 2.11, "Cr–In": 2.94, "Ti–In": 3.02}, "neighbours": {"Ti1": "3 C at 2.13 Å, 3 Cr at 2.75 Å, 3 In at 3.02 Å and 6 Ti at 3.12 Å", "Ti2 and Ti3": "3 C at 2.11 to 2.12 Å, 9 Ti at 2.86 to 3.12 Å and 3 In at 3.02 to 3.03 Å", "Cr": "3 C at 2.03 Å, 3 Ti at 2.75 Å and 3 In at 2.94 Å", "In1": "3 Cr at 2.94 Å, 3 Ti at 3.03 Å and 6 In at 3.12 Å [anticuboctahedron]", "In2": "6 Ti at 3.02 Å and 6 In at 3.12 Å [anticuboctahedron]", "C1": "6 Ti (3 at 2.11 and 3 at 2.12 Å) [CTi₆ octahedron, angles 85 to 95°]", "C2": "3 Cr at 2.03 Å and 3 Ti at 2.13 Å [CCr₃Ti₃ octahedron, angles 83 to 101°]"}, "shortest_distances_of_other_pairs_Å": {"Cr–Cr": 3.12}, "lowest_mixture_of_other_formulas": [{"formula": "Ti3InC2", "space_group": "P6_3/mmc", "share_of_atoms": 0.75, "formation_energy_eV_per_atom": -0.887, "structure_is_by_analogy": true}, {"formula": "Cr", "share_of_atoms": 0.125}, {"formula": "In", "share_of_atoms": 0.125}], "energy_above_that_mixture_meV_per_atom": 70}, "structure": {"cell": {"a": 3.117, "c": 13.912}, "sites": [["Ti", "1a", 0, 0, 0], ["Ti", "1a", 0, 0, 0.3483], ["Ti", "1b", "1/3", "2/3", 0.5084], ["Cr", "1b", "1/3", "2/3", 0.8507], ["In", "1a", 0, 0, 0.6832], ["In", "1b", "1/3", "2/3", 0.174], ["C", "1c", "2/3", "1/3", 0.4282], ["C", "1c", "2/3", "1/3", 0.9176]], "relaxed_in": "r²SCAN", "before_relaxation": {"source": "a calculated one from the Open Quantum Materials Database", "space_group": "P3m1", "cell": {"a": 3.117, "c": 13.843}, "sites": [["Ti", "1a", 0, 0, 0], ["Ti", "1a", 0, 0, 0.3515], ["Ti", "1b", "1/3", "2/3", 0.5135], ["Cr", "1b", "1/3", "2/3", 0.8543], ["In", "1a", 0, 0, 0.6901], ["In", "1b", "1/3", "2/3", 0.1759], ["C", "1c", "2/3", "1/3", 0.4322], ["C", "1c", "2/3", "1/3", 0.9194]]}}, "notes_on_the_results": {"notes": ["Through its 3 C, Ti1 shares edges with 3 Cr, and corners with 6 Ti (Ti–C–Ti 94°) and 3 Cr. Through their 3 C, Ti2 and Ti3 each share edges with 3 Ti, and corners with 9 Ti (Ti–C–Ti 95 to 180°). Through its 3 C, Cr shares edges with 3 Ti, and corners with 3 Ti and 6 Cr (Cr–C–Cr 101°). That count leaves out In.", "The formation energy is relative to ω-Ti (lower in r²SCAN than its usual form), antiferromagnetic bcc Cr, tetragonal In and graphite.", "The magnetic order is undecided, since the lowest states are too close to rank with confidence.", "Its electrons could fill whole bands, but these overlap the next by at least 1.66 eV."]}, "run_times": {"relaxation_and_ground_state": ["The learned potential PET-OMat, first guess at the structure, which DFT may not use (8 atoms): 11 s on 4 vCPUs (AMD EPYC).", "r²SCAN single point, 10 runs (8 atoms): from 13 s (441 k-points, light settings) to 32 s (768 k-points, spin-polarised, light settings) on 4 vCPUs (Intel Xeon), summing to 4.0 min.", "r²SCAN single point, 14 runs (spin-polarised): from 8 s (16 atoms, 225 k-points, light settings) to 96 s (32 atoms, 256 k-points) on 16 vCPUs, summing to 6.0 min.", "r²SCAN relaxation, 4 runs (spin-polarised): from 20 s (8 atoms, 432 k-points, 6 steps) to 48 s (32 atoms, 80 k-points, 5 steps) on 16 vCPUs, summing to 2.1 min.", "r²SCAN single point with band energies (8 atoms, 1,024 k-points, bands at 192 k-points, spin-polarised): 24 s on 16 vCPUs (Intel Xeon).", "Together these used 2.5 vCPU-hours."]}}